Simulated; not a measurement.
{"formula": "KSrB5O9", "space_group": "P2_1/c", "property": "relaxed structure and formation energy", "method": {"name": "r²SCAN", "program": "dft", "known_error": "On oxides and halides in our tests, it missed measured formation enthalpies by 0.07 eV per atom and volumes by 1% on average. Its competing phases and elements may have used any of our builds. Put on one zero, their energies agreed within 0.13 meV per atom in nine of ten, but about one magnetic run in fifty ended in another state."}, "notes": ["A learned potential took the relaxation's first steps, and DFT finished it. No distortion of lower symmetry was looked for, except any that an order of spins or orbitals brings, so the crystal may be unstable against one.", "The hull is built from a list of measured and predicted phases of these elements, in the same method. Most of those were relaxed by a learned potential and then loosely by DFT, which in a few left the potential's cell as it was.", "A label such as B1 counts that element's sites, in the structure's order.", "The formation energy is relative to bcc K, fcc Sr (ferromagnetic in r²SCAN, unlike the real metal; the moments lower that metal by about 8 meV per Sr atom), α-rhombohedral B and O₂ molecules.", "Our list of phases has no other structure of this formula, so none was compared.", "The gap in r²SCAN is typically 20 to 30% too narrow, by our tests."], "structure": {"cell": {"a": 6.677, "b": 7.956, "c": 14.246, "beta": 93.11}, "sites": [["K", "4e", 0.0004, 0.1538, 0.399], ["Sr", "4e", 0.4221, 0.5155, 0.739], ["B", "4e", 0.0356, 0.2161, 0.6724], ["B", "4e", 0.1177, 0.5057, 0.3067], ["B", "4e", 0.3086, 0.723, 0.3966], ["B", "4e", 0.331, 0.1952, 0.5644], ["B", "4e", 0.4388, 0.713, 0.062], ["O", "4e", 0.055, 0.0998, 0.1962], ["O", "4e", 0.1372, 0.1774, 0.5857], ["O", "4e", 0.1414, 0.1326, 0.7525], ["O", "4e", 0.1725, 0.6671, 0.8412], ["O", "4e", 0.2802, 0.548, 0.3644], ["O", "4e", 0.2915, 0.7355, 0.497], ["O", "4e", 0.373, 0.1709, 0.4718], ["O", "4e", 0.4086, 0.7016, 0.1537], ["O", "4e", 0.4807, 0.2351, 0.6304]], "relaxed_in": "r²SCAN", "before_relaxation": {"source": "a measured one from the Crystallography Open Database", "space_group": "P2_1/c", "cell": {"a": 6.676, "b": 7.969, "c": 14.259, "beta": 93}, "sites": [["K", "4e", 0.0022, 0.154, 0.4007], ["Sr", "4e", 0.4218, 0.5151, 0.7392], ["B", "4e", 0.037, 0.215, 0.673], ["B", "4e", 0.117, 0.507, 0.3058], ["B", "4e", 0.307, 0.7201, 0.3975], ["B", "4e", 0.333, 0.1979, 0.5644], ["B", "4e", 0.438, 0.717, 0.0613], ["O", "4e", 0.0547, 0.0999, 0.1974], ["O", "4e", 0.1392, 0.1784, 0.5869], ["O", "4e", 0.1409, 0.1312, 0.753], ["O", "4e", 0.1717, 0.6674, 0.842], ["O", "4e", 0.2777, 0.5468, 0.3647], ["O", "4e", 0.2911, 0.7322, 0.4974], ["O", "4e", 0.3729, 0.1729, 0.4726], ["O", "4e", 0.4083, 0.702, 0.1533], ["O", "4e", 0.4809, 0.2366, 0.631]]}}, "values": {"formation_energy_eV_per_atom": -2.744, "energy_above_hull_meV_per_atom": 0, "cohesive_energy_eV_per_atom": 6.44, "band_gap_eV": 5.78, "gap_is_direct": false, "least_direct_gap_eV": 5.84, "density_g_per_cm3": 2.85, "volume_Å3_per_atom": 11.81, "magnetic_order": "none", "dimensions_of_bonding": 3, "is_polar": false, "nearest_neighbours_Å": {"B–O": 1.34, "Sr–O": 2.53, "K–O": 2.65}, "neighbours": {"K": "8 O at 2.65 to 2.96 Å [1 more O at 3.24 Å]", "Sr": "8 O at 2.53 to 3.06 Å [2 more O at 3.59 to 3.66 Å]", "B1 and B3": "4 O at 1.44 to 1.52 Å", "B2, B4 and B5": "3 O at 1.34 to 1.41 Å", "O1 and O4": "2 B at 1.37 to 1.51 Å (117 to 118° apart), 1 Sr at 2.57 to 2.66 Å and 1 K at 2.94 to 2.96 Å", "O2": "2 B at 1.35 and 1.47 Å (131° apart) and 2 K at 2.77 and 2.80 Å", "O3": "2 B at 1.36 and 1.47 Å (138° apart), 1 K at 2.89 Å and 1 Sr at 3.06 Å", "O5": "2 B at 1.37 and 1.48 Å (120° apart) and 1 Sr at 2.59 Å", "O6 and O7": "2 B at 1.38 to 1.44 Å (122 to 127° apart) and 1 K at 2.65 to 2.66 Å", "O8": "1 B at 1.34 Å, 2 Sr at 2.53 and 2.56 Å and 1 K at 2.82 Å", "O9": "2 B at 1.37 and 1.52 Å (122° apart) and 2 Sr at 2.61 and 2.75 Å"}, "shortest_distances_of_other_pairs_Å": {"K–B": 3.05, "Sr–B": 3.18, "K–K": 3.78, "K–Sr": 3.96}, "lowest_mixture_of_other_formulas": [{"formula": "K2B4O7", "space_group": "P-1", "share_of_atoms": 0.406, "formation_energy_eV_per_atom": -2.569, "structure_is_from": "the Materials Project"}, {"formula": "SrB4O7", "space_group": "Pmn2_1", "share_of_atoms": 0.375, "formation_energy_eV_per_atom": -2.823, "structure_is_from": "the Materials Project"}, {"formula": "SrB2O4", "space_group": "P2_1/c", "share_of_atoms": 0.219, "formation_energy_eV_per_atom": -2.923, "structure_is_by_analogy": true}], "energy_above_that_mixture_meV_per_atom": -2}, "measured": ["Measured at 296 K: a = 6.676 Å, b = 7.969 Å, c = 14.259 Å and β = 93.00° (Tu and Keszler, Acta Crystallographica C, 1995; COD 2003244). The relaxed volume is 0.2% smaller. In the measured cell, the relaxed fractional coordinates put every atom within 0.04 Å of its measured place.", "Measured: volume 11.84 Å³/atom (296 K, diffraction)."], "notes_on_the_results": {"notes": ["Through its 8 O, Sr shares edges with 2 Sr and 3 B, and corners with 8 B. Through its 3 to 4 O, each B shares edges with 0 to 2 Sr, and corners with 0 to 3 Sr and 2 to 4 B (B–O–B 117 to 138°). That count leaves out K.", "The SrB₂O₄ in the mixture lies 7 meV per atom below a measured form, which is in space group Pbcn (COD 2004652).", "The relaxed crystal is itself among the listed phases, one from the Materials Project, and the Materials Project or the COD lists a sample in its space group.", "No moments survive from a start with parallel spins.", "The band gap is indirect, from the zone-boundary point k = (0.5, 0, 0) to Γ. The least direct gap lies at Γ. Here k is in the reciprocal axes of the conventional cell."]}, "run_times": {"relaxation_and_ground_state": ["The learned potential PET-MAD, first guess at the structure, which DFT may not use (64 atoms): 27 s on 4 vCPUs (AMD EPYC).", "r²SCAN single point, 2 runs (64 atoms): 18 s (18 k-points, spin-polarised) and 23 s (60 k-points) on 16 vCPUs (AMD EPYC).", "r²SCAN relaxation (64 atoms, 18 k-points, 7 steps): 27 s on 16 vCPUs (AMD EPYC).", "r²SCAN single point with band energies, 3 runs (64 atoms, 18 k-points): from 11 s (bands at 11 k-points) to 36 s (bands at 60 k-points) on 16 vCPUs (AMD EPYC), summing to 66 s.", "Together these used 38 vCPU-minutes."]}}